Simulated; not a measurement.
{"material": "amorphous Ta₀.₉Ti₀.₁O₂.₄₅ on GaN", "family": "amorphous insulators on GaN and silicon carbide", "design": {"channel": "GaN", "host": "Ta", "guest": "Ti", "share": 0.1, "nitrogen": 0}, "what": "one cell of amorphous Ta₀.₉Ti₀.₁O₂.₄₅", "formula": "Ta26Ti3O71", "method": "Quenched from the melt with the learned potential PET-MAD, which also gave the vibrations, and relaxed with its cell in r²SCAN (our DFT code). The gap with vibrations is from one snapshot, so its difference from the gap at rest is noisy. A gap is at Γ. It passes over one filled level for every 20 anions, and up to as many empty ones that are spread over fewer than ten atoms. The optical permittivity is from r²SCAN in VASP.", "check_against_measurements": {"summary": "Barriers for holes were compared with 18 photoemission values from three groups, mostly of simple oxides on GaN. A change of insulator within one group's values was 0.63 eV off, against 1.03 eV for predicting no change, but among the metal oxides alone it was hardly better than predicting no change. Barriers for electrons failed the same check (1.6 eV off, no better than no change), and oxynitrides, the interface's own dipole and the other properties are unchecked.", "properties": {"barrier for holes": {"bar": "missed, with an error in a change of 0.63 eV, where 0.5 was allowed and predicting no change gives 1.03", "least_change_taken_as_resolved": "0.65 eV"}}, "failed": {"barrier for electrons": "an error in a change of 1.63 eV, against a bar of 0.50 and 1.60 for predicting no change"}}, "known_limit": "Against 12 measured cases on GaN and SiC, ten of this method's conduction edges were within about 0.8 eV, as often high as low. MgO's was about 3 eV too low, and that of an oxide of Al and Ti 1.5 eV too high. So a change in the barrier for electrons between insulators was no better than predicting none.", "caveats": ["By our own rule, a cell is partly crystallised if its cations' strongest Bragg peak is over half a perfect crystal's. Glassy ones have 0.15 to 0.4 of it, and some lie between.", "The hybrid's gaps of these glasses can miss those of real films by about 2 eV either way. Silica's is 9.9 eV against a measured 8.9 (Afanas'ev and Stesmans, 2000), and MgO's barriers on GaN are 2.3 eV for holes and 0.1 for electrons, against a measured 1.2 and 2.8 (Supardan and colleagues, 2019)."], "quench_ps": 14.1, "partly_crystallised": false, "density_g_cm3": 6.457, "optical_permittivity_zz": 3.902, "gap_ev": {"r2scan": 4.049, "hse06": 5.184, "dielectric_dependent_pbe0": 6.012, "dielectric_dependent_pbe0_with_vibrations": 5.757}, "cations": {"Ta": {"anions_around": 5.577, "median_bond_angstrom": 1.936}, "Ti": {"anions_around": 5.333, "median_bond_angstrom": 1.881}}, "largest_force_left_ev_angstrom": 0.033, "structure_from_learned_potential": {"lattice_angstrom": [[11.612, 0.0, 0.0], [0.0, 11.612, 0.0], [0.0, 0.0, 11.612]], "sites_fractional": [["O", 0.4212, 0.0191, 0.012], ["Ti", 0.0128, 0.2278, 0.3915], ["O", 0.7652, 0.0458, 0.3721], ["O", 0.6967, 0.4017, 0.2457], ["Ta", 0.6737, 0.2757, 0.5228], ["O", 0.3151, 0.5196, 0.1076], ["O", 0.0784, 0.9004, 0.4429], ["Ta", 0.3713, 0.3678, 0.1474], ["O", 0.4347, 0.6587, 0.4487], ["O", 0.9655, 0.1644, 0.5262], ["Ta", 0.7828, 0.6886, 0.9108], ["O", 0.5336, 0.378, 0.8002], ["O", 0.813, 0.96, 0.6004], ["O", 0.3676, 0.1552, 0.4394], ["O", 0.1911, 0.5569, 0.323], ["Ta", 0.2961, 0.7658, 0.8441], ["Ta", 0.8768, 0.2206, 0.9116], ["Ta", 0.2935, 0.151, 0.2988], ["O", 0.7947, 0.714, 0.2294], ["Ta", 0.4139, 0.3643, 0.6857], ["O", 0.2797, 0.85, 0.9856], ["O", 0.8622, 0.5286, 0.3825], ["O", 0.6979, 0.1603, 0.1652], ["Ta", 0.3625, 0.8877, 0.1226], ["O", 0.2473, 0.2928, 0.229], ["O", 0.5399, 0.0187, 0.5259], ["O", 0.8556, 0.3964, 0.8835], ["O", 0.8201, 0.328, 0.4678], ["O", 0.7147, 0.2446, 0.8928], ["O", 0.6509, 0.9667, 0.91], ["O", 0.7428, 0.9378, 0.1293], ["O", 0.4465, 0.8443, 0.8328], ["Ta", 0.3243, 0.6392, 0.5687], ["O", 0.1824, 0.8309, 0.7589], ["O", 0.0608, 0.3754, 0.3862], ["O", 0.4416, 0.4297, 0.3035], ["O", 0.2493, 0.6314, 0.9175], ["O", 0.0942, 0.4302, 0.8851], ["O", 0.1422, 0.143, 0.3596], ["O", 0.9444, 0.2224, 0.7654], ["Ta", 0.122, 0.8866, 0.6064], ["Ta", 0.9685, 0.4611, 0.9993], ["Ta", 0.602, 0.2713, 0.2214], ["O", 0.0616, 0.73, 0.2184], ["O", 0.0422, 0.0119, 0.6694], ["O", 0.9184, 0.604, 0.9267], ["O", 0.6155, 0.6056, 0.2935], ["O", 0.4655, 0.0804, 0.7529], ["Ta", 0.4965, 0.987, 0.8776], ["Ta", 0.8321, 0.0669, 0.228], ["O", 0.6612, 0.8091, 0.5633], ["O", 0.8769, 0.0928, 0.0421], ["O", 0.2955, 0.7526, 0.1895], ["O", 0.6359, 0.4517, 0.4837], ["O", 0.7457, 0.1637, 0.6136], ["O", 0.0248, 0.6714, 0.4281], ["O", 0.4409, 0.2081, 0.2203], ["Ta", 0.1849, 0.6307, 0.1863], ["Ta", 0.075, 0.5226, 0.4574], ["O", 0.3197, 0.2349, 0.6574], ["O", 0.8503, 0.0507, 0.8323], ["O", 0.7374, 0.3933, 0.6664], ["Ta", 0.2386, 0.4658, 0.9374], ["O", 0.9744, 0.4771, 0.5796], ["O", 0.771, 0.7736, 0.7724], ["O", 0.6869, 0.7287, 0.0317], ["O", 0.9888, 0.7927, 0.6317], ["Ta", 0.6941, 0.3976, 0.8192], ["O", 0.3062, 0.0039, 0.2247], ["O", 0.5273, 0.358, 0.0964], ["O", 0.8696, 0.502, 0.128], ["O", 0.8833, 0.8301, 0.9575], ["O", 0.7959, 0.6227, 0.59], ["O", 0.9396, 0.9428, 0.2474], ["Ti", 0.8266, 0.474, 0.5383], ["O", 0.3659, 0.6721, 0.7188], ["O", 0.3022, 0.3282, 0.0029], ["Ta", 0.5219, 0.5277, 0.3987], ["O", 0.419, 0.4766, 0.5692], ["Ta", 0.3986, 0.098, 0.5935], ["O", 0.2004, 0.5326, 0.5582], ["O", 0.6937, 0.5535, 0.8652], ["O", 0.5257, 0.2634, 0.6034], ["O", 0.6291, 0.868, 0.3315], ["O", 0.2812, 0.9942, 0.6008], ["Ta", 0.9806, 0.8158, 0.3474], ["Ta", 0.8213, 0.7784, 0.6133], ["Ti", 0.6691, 0.8076, 0.1856], ["Ta", 0.6707, 0.9396, 0.4704], ["O", 0.5107, 0.8364, 0.1363], ["Ta", 0.8976, 0.0973, 0.6565], ["O", 0.9238, 0.1924, 0.2666], ["O", 0.3134, 0.4397, 0.7958], ["O", 0.236, 0.7672, 0.5442], ["O", 0.9685, 0.2961, 0.0267], ["O", 0.8468, 0.8178, 0.4382], ["Ta", 0.8052, 0.9644, 0.9651], ["O", 0.6105, 0.2278, 0.3824], ["Ta", 0.7768, 0.5492, 0.2525], ["O", 0.1044, 0.5289, 0.0767]]}, "structure_after_r2scan": {"lattice_angstrom": [[11.745, -0.057, 0.074], [-0.057, 11.597, 0.056], [0.074, 0.056, 11.3]], "sites_fractional": [["O", 0.442, 0.0139, 0.0234], ["Ti", 0.0217, 0.2237, 0.3782], ["O", 0.7585, 0.0489, 0.374], ["O", 0.6922, 0.4231, 0.2245], ["Ta", 0.6696, 0.2749, 0.5236], ["O", 0.3213, 0.5244, 0.0965], ["O", 0.0636, 0.8895, 0.439], ["Ta", 0.3784, 0.3726, 0.1348], ["O", 0.4329, 0.6684, 0.4413], ["O", 0.9591, 0.164, 0.5137], ["Ta", 0.7922, 0.6637, 0.92], ["O", 0.5219, 0.375, 0.8067], ["O", 0.8209, 0.9586, 0.611], ["O", 0.3698, 0.1681, 0.4401], ["O", 0.1943, 0.5566, 0.3198], ["Ta", 0.2951, 0.7764, 0.8442], ["Ta", 0.8671, 0.2079, 0.9121], ["Ta", 0.3035, 0.1553, 0.2958], ["O", 0.8203, 0.7354, 0.2457], ["Ta", 0.4105, 0.3714, 0.6819], ["O", 0.2883, 0.8577, 0.9927], ["O", 0.8379, 0.5408, 0.372], ["O", 0.704, 0.1729, 0.163], ["Ta", 0.3742, 0.8842, 0.1322], ["O", 0.2583, 0.2996, 0.2266], ["O", 0.5282, 0.025, 0.5398], ["O", 0.8371, 0.3836, 0.9076], ["O", 0.8116, 0.3305, 0.4687], ["O", 0.7057, 0.2259, 0.8892], ["O", 0.6577, 0.9537, 0.9015], ["O", 0.7347, 0.934, 0.1366], ["O", 0.4475, 0.8526, 0.8321], ["Ta", 0.3227, 0.6428, 0.5648], ["O", 0.1833, 0.8413, 0.7605], ["O", 0.061, 0.3743, 0.3811], ["O", 0.4563, 0.4431, 0.2883], ["O", 0.2403, 0.642, 0.9184], ["O", 0.0971, 0.4283, 0.872], ["O", 0.15, 0.1406, 0.3508], ["O", 0.9258, 0.2269, 0.7568], ["Ta", 0.1127, 0.8799, 0.5969], ["Ta", 0.9759, 0.444, 0.991], ["Ta", 0.6056, 0.2832, 0.2111], ["O", 0.0641, 0.7252, 0.2064], ["O", 0.0454, 0.0173, 0.6662], ["O", 0.9266, 0.5864, 0.9066], ["O", 0.6226, 0.6364, 0.2936], ["O", 0.4543, 0.0908, 0.7617], ["Ta", 0.5052, 0.991, 0.8779], ["Ta", 0.8296, 0.0645, 0.227], ["O", 0.6608, 0.8281, 0.5867], ["O", 0.8703, 0.0829, 0.0443], ["O", 0.3003, 0.7493, 0.194], ["O", 0.6344, 0.4622, 0.4799], ["O", 0.7262, 0.1364, 0.5888], ["O", 0.0217, 0.6612, 0.419], ["O", 0.4472, 0.2147, 0.2102], ["Ta", 0.1878, 0.6292, 0.179], ["Ta", 0.0776, 0.5187, 0.4597], ["O", 0.3113, 0.2457, 0.6606], ["O", 0.8626, 0.0411, 0.8366], ["O", 0.7247, 0.3773, 0.6711], ["Ta", 0.237, 0.4738, 0.9324], ["O", 0.9627, 0.4797, 0.571], ["O", 0.7749, 0.7697, 0.7924], ["O", 0.7189, 0.65, 0.0718], ["O", 0.9846, 0.7914, 0.6434], ["Ta", 0.6804, 0.3857, 0.8267], ["O", 0.3214, 0.0018, 0.2336], ["O", 0.5318, 0.36, 0.0751], ["O", 0.8964, 0.4987, 0.1319], ["O", 0.8732, 0.8093, 0.9858], ["O", 0.7836, 0.6183, 0.6069], ["O", 0.9361, 0.9444, 0.2496], ["Ti", 0.8156, 0.4835, 0.5211], ["O", 0.3654, 0.6847, 0.7144], ["O", 0.305, 0.3342, 0.9906], ["Ta", 0.5263, 0.5414, 0.393], ["O", 0.4201, 0.4842, 0.5588], ["Ta", 0.3878, 0.1056, 0.6007], ["O", 0.1998, 0.5322, 0.5642], ["O", 0.6919, 0.5455, 0.8589], ["O", 0.52, 0.2687, 0.6035], ["O", 0.634, 0.8772, 0.3605], ["O", 0.2742, 0.0002, 0.5969], ["Ta", 0.9618, 0.7993, 0.3331], ["Ta", 0.8153, 0.7732, 0.6222], ["Ti", 0.6617, 0.8053, 0.2307], ["Ta", 0.6745, 0.9711, 0.5071], ["O", 0.5206, 0.8262, 0.1511], ["Ta", 0.908, 0.0937, 0.6542], ["O", 0.9266, 0.1906, 0.2584], ["O", 0.3153, 0.461, 0.7864], ["O", 0.2284, 0.7665, 0.5402], ["O", 0.9801, 0.2796, 0.0127], ["O", 0.8504, 0.8053, 0.4545], ["Ta", 0.8028, 0.947, 0.9705], ["O", 0.6054, 0.2435, 0.3766], ["Ta", 0.7778, 0.5656, 0.2192], ["O", 0.1116, 0.5162, 0.0708]]}, "run_times": ["r²SCAN and HSE06 on the channel's crystal in our DFT code (4 atoms): 11 s on 16 vCPUs (Intel Xeon).", "melt, quench and vibrations of the glass with PET-MAD, 6 runs (100 atoms): 1,506 to 2,053 s each on 4 vCPUs (AMD EPYC).", "r²SCAN relaxation of the glass in our DFT code, 6 runs (100 atoms): 267 to 587 s each on 16 vCPUs (AMD EPYC, Intel Xeon).", "levels of the glass in our DFT code, once with HSE06 and twice with dielectric-dependent PBE0, 6 runs (100 atoms): 223 to 721 s each on 16 vCPUs (AMD EPYC, Intel Xeon).", "melt and quench of the insulator on the channel with PET-MAD, 10 runs (277 atoms): 678 to 1,717 s each on 16 vCPUs (AMD EPYC, Intel Xeon).", "r²SCAN relaxation of the stack in our DFT code, 10 runs (367 atoms): 344 to 980 s each on 16 vCPUs (AMD EPYC, Intel Xeon)."]}